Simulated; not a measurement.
{"formula": "Rb3CoRh2Se6", "space_group": "C2/m", "property": "band gap", "method": {"name": "HSE06, without phonons or spin–orbit coupling, but for the values that name the coupling", "program": "dft", "known_error": "In our tests on eight compounds of Cr, Fe, Co or Ni without moments, HSE06's gap was always wider than the measured one, by 0.5 to 2.3 eV, about as much as it lay above plain r²SCAN's."}, "notes": ["If this gap lies between the filled and the empty d levels of Co, HSE06 may overstate it, since in pyrite it sets such levels over 1 eV farther apart than GW does (Zhang and Jiang, 2021, Front. Chem. 9, 747972).", "HSE06's band edges were sought on its k-mesh, at points where the ground state's bands lie at or near their edges, and where its own levels pointed to a narrower gap. So a place that symmetry doesn't fix is usually taken from those bands, and is only rough.", "Coordinates of k are in the reciprocal axes of the conventional cell."], "structure": {"cell": {"a": 6.618, "b": 11.461, "c": 7.769, "beta": 106.5}, "sites": [["Rb", "2a", 0, 0, 0], ["Rb", "4g", 0, 0.3299, 0], ["Co", "2d", 0, 0.5, 0.5], ["Rh", "4h", 0, 0.1666, 0.5], ["Se", "4i", 0.2288, 0, 0.6615], ["Se", "8j", 0.216, 0.3375, 0.6603]], "relaxed_in": "r²SCAN", "starting_structure": "a calculated one from the Alexandria database"}, "values": {"band_gap_eV": 1.78, "gap_type": "indirect", "valence_top_at": "Γ", "conduction_bottom_at": "near k = (0.25, 0.74, 0.18)", "least_direct_gap_eV": 1.87, "least_direct_gap_at": "near k = (0.46, 0, −0.42)", "band_gap_with_spin_orbit_eV": 1.75}, "ground_state": {"method": "r²SCAN", "program": "dft", "energy_above_hull_meV_per_atom": 47, "band_gap_eV": 1.04, "magnetic_order": "none"}, "notes_on_the_results": {"notes": ["The gap with spin–orbit coupling is HSE06's, less the 0.03 eV that the coupling takes from the gap in r²SCAN on this structure."]}, "run_times": {"this_property": ["HSE06 single point with band energies (12 atoms, 63 k-points, bands at 13 k-points): 88 s on 16 vCPUs (Intel Xeon).", "r²SCAN+SOC single point with band energies (12 atoms, 32 k-points, with a search for the band edges over many further k-points): 33 s on 16 vCPUs (Intel Xeon).", "Together these used 32 vCPU-minutes.", "Of these, the runs added for a study of the band edges with spin–orbit coupling (methods run: r²SCAN+SOC) used 8.8 vCPU-minutes.", "A calculation may also rest on runs that weren't added for it."]}}